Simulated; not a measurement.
{"formula": "Y2ZnSi", "space_group": "P2_1/m", "property": "orbital make-up of the electronic states", "method": {"name": "r²SCAN, with Löwdin's projections of the states", "program": "our DFT code", "known_error": "In our tests on 61 crystals, our DFT code and VASP agreed within 0.05 eV on a centre and 1 point on a share nine times in ten, but another choice of orbitals often changes a share by 10 to 60% of itself, and typically moves a centre by 0.1 eV, or by 0.3 for an early metal's d and 0.7 for a metal's p."}, "notes": ["Our DFT code projects the states on free atoms' orbitals, made orthogonal by Löwdin's method, and our own script averages over energy, so counts and shares are approximate.", "A shell's centre is the mean energy of the middle 80% of its filled states, over all its element's atoms, and its marks are the means around their 10% and 90% points. Its count includes its share of the bonds, so a formally empty shell has one too.", "In our tests against measurement (in arXiv:1505.05245 and arXiv:2007.11150), r²SCAN put the d states of Zn and Cd 1.6 to 3.2 eV too high.", "Energies are from the Fermi level, and states are counted down to −17 eV. A shell may have gaps between its marks, so its centre is a mean and needn't be a level. Weight in a distant band can pull a mark far out, and the centre too.", "Densities of states are of both spins, and are converged to about 5%, except beside narrow peaks and in dips. Those at the Fermi level are averaged over about 0.1 eV, so beside a steep edge they take in its tail.", "The rest of the states lies in shells that aren't named, such as most elements' outer s, or in no orbital, as between the atoms. Most metals' empty p shells aren't projected on, so their neighbours' counts and shares take in part of that weight.", "The d shell of Y is wide enough to take in part of the neighbours' states, so its weight in the filled states and at the Fermi level can be too high."], "caution": "The crystal's structure or ground state is in some doubt; see the notes after the results.", "structure": {"cell": {"a": 5.78, "b": 4.033, "c": 8.311, "beta": 108.92}, "sites": [["Y", "2e", 0.2098, 0.25, 0.4288], ["Y", "2e", 0.7139, 0.25, 0.9296], ["Zn", "2e", 0.645, 0.25, 0.284], ["Si", "2e", 0.1441, 0.25, 0.7868]], "relaxed_in": "r²SCAN", "starting_structure": "a calculated one from the Alexandria database"}, "values": {"filled_shells": {"Y 4d": {"electrons_per_atom": 2.2, "centre_eV": -1.59, "lower_mark_eV": -5.6, "upper_mark_eV": -0.2}, "Zn 3d": {"electrons_per_atom": 9.9, "centre_eV": -7.12, "lower_mark_eV": -7.3, "upper_mark_eV": -6.9}, "Si 3p": {"electrons_per_atom": 3.5, "centre_eV": -2.2, "lower_mark_eV": -4.8, "upper_mark_eV": -0.8}}, "states_at_the_fermi_level_per_eV_per_atom": 0.62, "mean_states_per_eV_per_atom_in_ranges_from_the_fermi_level": {"−1.5 to 0 eV": 0.73, "−0.3 to 0 eV": 0.91, "0 to 0.3 eV": 0.56, "0 to 1.5 eV": 0.56}, "shares_at_the_fermi_level_percent": {"Y 4d": 78, "Si 3p": 5, "Zn 3d": 1, "the rest": 16}, "states_at_the_fermi_level_per_eV_per_atom_of_its_element": {"Y 4d": 0.96, "Zn 3d": 0.013, "Si 3p": 0.13}}, "ground_state": {"method": "r²SCAN", "program": "our DFT code", "energy_above_hull_meV_per_atom": 16, "magnetic_order": "ferromagnetic"}, "notes_on_the_results": {"notes": ["Within 1.5 eV of the Fermi level the density of states, per eV and atom and averaged over about 0.1 eV, is highest (1.11) at −0.30 eV. It stays above half of that from −2.08 to +1.08 eV, which reaches beyond those 1.5 eV. Within 1.5 eV of the Fermi level it is lowest (0.41) at the upper end of that range.", "The remaining notes are on the crystal's structure and ground state.", "DFT often gives a metal weak moments that the real one lacks, so this one's may not be real."]}, "run_times": {"this_property": ["Our DFT code, r²SCAN single point with density of states (8 atoms, 315 k-points, 1,728-point k-mesh for the density of states, spin-polarised): 65 s on 16 vCPUs (AMD EPYC)."]}}